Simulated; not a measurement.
{"formula": "Pa2PuS3", "space_group": "C2/m", "property": "band gap", "method": {"name": "HSE06, without phonons or spin–orbit coupling", "program": "dft", "known_error": "In our tests HSE06 left no gap in two magnets that are measured to have one of about 1 eV or more."}, "notes": ["The calculation keeps the crystal's symmetry, so it could miss a gap that needs orbitals or charges to order, or atoms to pair.", "The remaining notes are on the crystal's structure and ground state.", "Few compounds of Pa have been made, so a missing competing phase is likelier than usual.", "A partly filled 5f shell has several states in r²SCAN, and a calculation can end in one that is up to 0.1 eV per atom above the lowest, with another gap and another ranking of the magnetic orders. In our tests, r²SCAN's volumes for metals with moments on uranium, plutonium or americium ran from 6% too small to 15% too large. An order of the 5f electrons can distort a crystal far more here than it really does: in our tests it strained a cubic one by 3.5%.", "DFT can miss strong correlation in the 5f bands of protactinium and plutonium, so the real states at the Fermi level may be quite different.", "r²SCAN can give a metal moments that are too large, or that the real one lacks, and can choose the wrong order."], "caution": "Some of these results are doubtful; see the notes after them.", "structure": {"cell": {"a": 16.948, "b": 3.857, "c": 4.005, "beta": 100.85}, "sites": [["Pa", "4i", 0.3315, 0, 0.3489], ["Pu", "2a", 0, 0, 0], ["S", "2d", 0, 0.5, 0.5], ["S", "4i", 0.1659, 0, 0.151]], "relaxed_in": "r²SCAN", "starting_structure": "a calculated one from the Alexandria database"}, "values": {"band_gap_eV": 0.0}, "ground_state": {"method": "r²SCAN", "program": "dft", "energy_above_hull_meV_per_atom": 2, "band_gap_eV": 0.0, "band_gap_with_spin_orbit_eV": 0.0, "magnetic_order": "antiferromagnetic"}, "notes_on_the_results": {"notes": ["HSE06's state is the lower of two that were found with the d or f orbitals filled differently, by 24 meV per atom.", "The remaining notes are on the crystal's structure and ground state.", "The crystal's relaxation began in space group I4/mmm with 6 atoms in the primitive cell, and didn't keep that symmetry.", "The ground state's moments on protactinium and plutonium are the spins alone, without the orbital moments that spin–orbit coupling brings. The real moments on protactinium and plutonium, and their order, may be quite different, and in many such metals they vanish."]}, "run_times": {"this_property": ["HSE06 single point with band energies (12 atoms, 80 k-points, bands at 12 k-points, spin-polarised): 49 min on 16 vCPUs (Intel Xeon).", "HSE06 single point with band energies (12 atoms, 80 k-points, bands at 12 k-points, spin-polarised): 20 min on 32 vCPUs (Intel Xeon).", "PBEsol+U single point, 4 runs (12 atoms, 15 k-points, spin-polarised): 25 s to 1.7 min each on 4 vCPUs (Intel Xeon), summing to 3.5 min.", "PBEsol+U search for the lowest filling of the orbitals (12 atoms, 15 k-points, spin-polarised, light settings): 5.6 min on 4 vCPUs (Intel Xeon).", "HSE06 single point with band energies, with its SCF unconverged, 4 runs (12 atoms, 80 k-points, bands at 12 k-points, spin-polarised): 3.9 to 5.3 min each on 32 vCPUs (Intel Xeon), summing to 19 min.", "Together these used 34 vCPU-hours."]}}